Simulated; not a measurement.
{"fragment": "cyclo[C(CHCH3)CCHCHCH]", "formula": "C7H7", "face": "Ru(10-15)", "about": "Part of a network of reactions for the thermal atomic layer deposition of Ru on itself. The slab was cut from the crystal at rev-vdW-DF2's lattice (a = 2.711, c = 4.276 Å), and is 7.2 Å thick, with its lowest 50% of atoms held. It has narrow (0001) terraces, between steps of both close-packed sorts. In rev-vdW-DF2's tests of this slab with Cl, CO and an adatom, a finer k-mesh than the energies' moved an energy of adsorption by up to 0.01 eV (0.6%), a wider cell (where the site was the same) by 0.01 eV (0.6%), and more held layers by 0.13 eV (7.0%), where the percentages are of those energies' mean size.", "method": "Plane-wave PAW DFT. rev-vdW-DF2 made the structures and vibrations, from starts that learned potentials proposed, and r²SCAN+rVV10, optB88-vdW and RPBE are single points on those structures. optB88-vdW is close kin to rev-vdW-DF2, so their agreement shows little, and RPBE has no dispersion, so it binds large fragments too weakly. A star marks what is adsorbed. Each fragment is alone in its cell on a clean face, where a film that grows is crowded and rough. Energies are electronic, with no zero-point energy unless they say so. The slab is Ru80, with its lowest 40 atoms held, in a cell of 1.35 nm² by 25 Å, with a dipole correction. Its k-mesh is 2×2 shifted for structures and 3×3 for energies, which are extrapolated from a Gaussian smearing of 0.2 eV. Each energy had a search for lower electronic states. rev-vdW-DF2's also tested for a magnet, and the other methods have spin only where it found one. Free molecules and solids were relaxed in rev-vdW-DF2 too, in cells and meshes of their own, and each method has one cutoff for them and the slab. Atoms count as bonded within 1.22 times the sum of their covalent radii plus 0.1 Å, and hollows of different stacking aren't told apart. Wavenumbers are with the slab held still, so by the reduced mass the stretch of a bond to one of its atoms is too low, by up to about half where that atom is much the lighter.", "search": "The learned potential PET-MAD relaxed 112 starts, which were made by docking it at random sites. It then tried 96 changes to the lowest. Another learned potential relaxed 144 more starts. DFT relaxed 4 of the proposed structures.", "known_errors": ["Against 9 binding energies of H, O and small molecules on Ru, Rh and Ir, derived from measurements, the mean absolute error was 0.33 eV (29% of the mean size) in rev-vdW-DF2, 0.49 (43%) in r²SCAN+rVV10, 0.33 (29%) in optB88-vdW and 0.29 (25%) in RPBE. In rev-vdW-DF2, all of them were too strong. RPBE's error is mostly that of NH₃ and two alkanes, which it binds too weakly or not at all. In rev-vdW-DF2, 7 differences between them of over 0.2 eV (0.61 on average) were 25% off, and 100% had the right sign. So rev-vdW-DF2 missed our pass mark (0.2 eV and 25%, with differences under 50% off and 85% right in sign). Trends between faces are barely tested. No measured case had a halogen, a precursor or a large ligand, or was on Mo or a compound.", "A random 75 early fragments were searched again, about three times as hard and from another seed. In rev-vdW-DF2 that found a state over 0.1 eV lower (3% of a mean formation energy) in 6 of them, by at most 0.8 eV. The larger ones among them had had about 50 to 65 starts on PET-MAD, where later ones have 112."], "first_starts_that_became_something_else_on_PET-MAD": {"cyclo[C(CHCH3)CCCHCH]* + H*": 1, "cyclo[C(CHCH3)CCHCCH]* + H*": 1, "CH3CHCCHCHCHC*": 1}, "formation_energy_eV": {"reaction": "7 CH4(g) → cyclo[C(CHCH3)CCHCHCH]* + 10.5 H2(g)", "rev-vdW-DF2": 5.03, "r²SCAN+rVV10": 5.64, "optB88-vdW": 5.23, "RPBE": 7.94, "range": "2.91 eV, 49% of their mean size (0.61 eV without RPBE)", "signs": "agree"}, "in_rev-vdW-DF2": {"bonded": "C to 1 Ru (×4); C to 3 Ru; C to 2 Ru", "bonds_to_the_slab_Å": {"C5–Ru(s)": [2.19], "C7–Ru(s)": [2.35], "C8–Ru(s)": [2.01, 2.4, 2.43], "C9–Ru(s)": [2.36, 2.44], "C11–Ru(s)": [2.21], "C13–Ru(s)": [2.12]}, "own_bonds_Å": {"C1–C5": 1.51, "C5–C7": 1.48, "C7–C8": 1.47, "C8–C9": 1.48, "C9–C11": 1.46, "C7–C13": 1.47, "C11–C13": 1.47}, "bader_charge_e": -0.84, "bader_charges_e": {"C1": 0.01, "C5": -0.12, "C7": -0.1, "C8": -0.31, "C9": -0.18, "C11": -0.15, "C13": -0.16}, "work_function_eV": {"clean": 4.87, "with_it": 4.41}, "d_band_centre_of_the_bonded_atoms_when_clean_eV": -1.46, "largest_move_of_a_slab_atom_Å": 0.11, "wavenumbers_cm-1": "93 114 201 209 236 260 264 304 354 407 456 554 568 605 711 741 758 799 835 872 939 954 991 1011 1021 1061 1137 1162 1219 1248 1273 1308 1326 1365 1408 2694 2859 2901 2985 3035 3047 3075", "poses_and_their_eV_above_it_on_the_structures_mesh": [["C to 1 Ru (×4); C to 3 Ru; C to 2 Ru", 0.0], ["C to 1 Ru (×4); C to 3 Ru; C to 2 Ru", 0.02], ["C to 1 Ru (×4); C to 2 Ru (×2); H to 1 Ru", 0.21], ["C to 1 Ru (×5); C to 2 Ru", 0.23]], "structure_Å": "C1 0.00 0.00 1.86; H2 0.82 0.51 1.30; H3 -0.81 0.74 1.96; H4 0.39 -0.23 2.87; C5 -0.47 -1.25 1.14; H6 -1.30 -1.72 1.71; C7 0.57 -2.27 0.90; C8 0.22 -3.61 0.42; C9 1.23 -4.56 0.93; H10 0.96 -5.57 1.26; C11 2.25 -3.78 1.62; H12 2.86 -4.18 2.44; C13 1.87 -2.36 1.58; H14 2.16 -1.67 2.38; Ru(s) -1.61 -1.07 -0.72; Ru(s) 0.71 -2.18 -1.44; Ru(s) 1.01 -4.91 -1.47; Ru(s) -1.44 -3.83 -0.70; Ru(s) 3.35 -4.63 -0.10; Ru(s) 3.08 -1.94 -0.12"}, "run_times": ["a search for a fragment's poses with the learned potential PET-MAD (94 atoms): 713 s on 16 vCPUs (AMD EPYC).", "relaxations with a learned potential, and not DFT (94 atoms): 33 s on one shared H100.", "rev-vdW-DF2 relaxation of a slab, 5 runs (80 to 94 atoms): 45 to 411 s each on 16 vCPUs (AMD EPYC).", "rev-vdW-DF2 single point on a slab, with a search for lower electronic states, 3 runs (80 to 94 atoms): 31 to 662 s each on 16 vCPUs (AMD EPYC).", "r²SCAN+rVV10 single point on a slab, with a search for lower electronic states, 2 runs (80 to 94 atoms): 170 to 320 s each on 16 vCPUs (AMD EPYC).", "optB88-vdW single point on a slab, with a search for lower electronic states, 2 runs (80 to 94 atoms): 45 to 231 s each on 16 vCPUs (AMD EPYC, Intel Xeon).", "RPBE single point on a slab, with a search for lower electronic states, 2 runs (80 to 94 atoms): 39 to 52 s each on 16 vCPUs (AMD EPYC).", "rev-vdW-DF2 force constants of an adsorbate by finite differences in the DFT code, 3 runs (94 atoms): 686 to 938 s each on 16 vCPUs (AMD EPYC, Intel Xeon)."]}